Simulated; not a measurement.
{"what": "Modifying a surface, as before an etch: added Cl, on bare Ta(110)", "coverage": "3 Cl atoms in the cell, which is 3.3 per nm², or 1/4 for each (1×1) cell of the unreconstructed face", "series": "The coverage changes, through 1, 3, 4, 6, 9, 12 and 18 in the cell.", "method": "Plane-wave PAW DFT in our DFT code, with a smooth cutoff centred on 570 eV, a shifted 3×4 mesh, a dipole correction, and Gaussian smearing of 0.2 eV, extrapolated to zero. Slabs and gases were relaxed in r²SCAN+rVV10. RPBE and rev-vdW-DF2 are single points on the r²SCAN+rVV10 structures and lattice, and of those only rev-vdW-DF2 has dispersion. The cell keeps the untreated lattice, so a modified layer can be strained. Energies have no zero-point, thermal or spin–orbit terms, and none is a barrier. Each slab's energy had a search for lower electronic states, spin-polarised ones included. Each gas is the lowest of a few shapes, in each functional's own lowest spin, which needn't be the measured ground state.", "starting_surface": "Ta₆₀, over 92.0 Å². The slab was cut from the bulk crystal, with 5 atomic layers. The lowest 2 are held at the bulk's places.", "search": "Basin hopping with short anneals, on the learned potentials PET-MAD-XS and PET-MAD-S (1.6), which have no spin, tried 9,558 structures, with the added atoms on the surface, in its bonds and beneath it. The surface's own atoms could move, but none was added or lost. A structure didn't count if a molecule had come off, if two like added atoms had bonded, if one lay among the held atoms, or if it stood over 6 Å above the starting top. DFT calculated 15 of them and relaxed 12, with PET-MAD-S choosing the optimiser's steps. DFT ranked them without spin, apart from the few that had a search for lower states. The lowest in this cell needn't be the real surface's form, nor one that it can reach.", "known_errors": "This kind's check against measurements passed for structures, and missed for energies and levels. In r²SCAN+rVV10, 25 bond lengths of adatoms on metals, Si and Ge were off by a mean 1.3% (0.03 Å), and the commonest site was right in all 30 layers, though for I on Ni(100) the lowest structure was a rebuilt one, and not the measured overlayer. It overbound H, O, Cl and I on metals by a mean 12% of the bond to the free atom (0.41 eV in 14 cases, against a mark of 8%), and by 28% in the four with a halogen. On those 14, rev-vdW-DF2 erred by 12% and RPBE by 5%. They take the lowest calculated coverage, which can be below the measured one. In r²SCAN+rVV10, eight changes of a work function, ionisation energy or electron affinity were off by a mean 38% (0.51 eV, against a mark of 25%), and 11 of 12 measured signs were right. The largest error was 87% (2.6 eV), for O on diamond, where the search found a rebuilt layer that the real surface needn't have. Against nine measured enthalpies of reactions among main-group gases, the bare electronic energies were off by a mean 2% (0.16 eV) in r²SCAN+rVV10, 8% in RPBE, 5% in rev-vdW-DF2 and 2% in HSE06. Against four of tungsten's fluorides, which also lack spin–orbit coupling, r²SCAN+rVV10 overbound by a mean 7% (0.9 eV). Removal energies haven't been checked against measurements, and aren't etch rates. They can jump by several eV between coverages, with how well the hole heals. Of about 1,600 whose remaining atoms another calculation also reached, a fifth were over 10% lower with the rest in its lowest known form. RPBE's removal energies can be far below the others'. In one test each on Si, TiN and HfO₂, relaxing the slabs in RPBE at its own volume raised them by 1, 5 and 19% (up to 0.65 eV), which closed under a fifth of that difference. A second search, twice as hard and from another seed, ended over 0.05 eV a cell above or below the first in 3 of 78 plain overlayers, and in 33 of 76 rebuilt layers. Those 33 differed by a median 3% of the mean reaction energy (0.04 eV), and four by over 10%. On the same structures and one k-point, VASP differed from our DFT code by a mean 0.7% in both 173 reaction energies (0.01 eV) and 100 removal energies (0.03 eV).", "lowest_structure_in_r²SCAN+rVV10": "The added atoms lie on the surface, and break none of its back bonds.", "reaction_energies_eV (negative is downhill)": [{"reaction": "1/2 Cl₂(g) → Cl(surface)", "mean_from_the_starting_surface": {"r²SCAN+rVV10": -3.8, "RPBE": -2.97, "rev-vdW-DF2": -3.42}, "methods_on_its_sign": "they agree", "mean_from_1_to_3_in_the_cell": {"r²SCAN+rVV10": -3.84, "RPBE": -3.0, "rev-vdW-DF2": -3.45}}, {"reaction": "Cl(g) → Cl(surface)", "mean_from_the_starting_surface": {"r²SCAN+rVV10": -5.11, "RPBE": -4.26, "rev-vdW-DF2": -4.83}, "methods_on_its_sign": "they agree"}, {"reaction": "HCl(g) → Cl(surface) + 1/2 H₂(g)", "mean_from_the_starting_surface": {"r²SCAN+rVV10": -2.84, "RPBE": -2.06, "rev-vdW-DF2": -2.56}, "methods_on_its_sign": "they agree"}], "taking_off_an_atom": {"about": "The energy to take one atom of the surface into the gas, alone or with ligands from within 5 Å. PET-MAD-S ranked up to 12 unlike atoms that have enough within that reach, mostly with only their own and the nearest others, and DFT relaxed what the easiest of those left behind. That had no further search, so each value is an upper bound on its reaction's energy in this cell. A lone atom was taken from a modified site. Bonds and moves are net changes, since a like atom can drop into the hole. Only these products were tried.", "from_this_surface": [{"leaves_as": "Ta(g)", "its_unpaired_electrons_in_r²SCAN+rVV10": 3, "energy_eV": {"r²SCAN+rVV10": 10.09, "RPBE": 8.9, "rev-vdW-DF2": 9.83}, "methods_on_the_sign": "they agree", "bonds_cut": {"Ta–Ta": 6, "Ta–Cl": 1}, "net_bonds_gained_by_the_rest": {"Ta–Cl": 1}, "atoms_tried": 2, "largest_move_of_the_rest_Å": 0.56}, {"leaves_as": "TaCl₃(g)", "its_unpaired_electrons_in_r²SCAN+rVV10": 2, "energy_eV": {"r²SCAN+rVV10": 9.98, "RPBE": 7.37, "rev-vdW-DF2": 9.24}, "methods_on_the_sign": "they agree", "bonds_cut": {"Ta–Ta": 6, "Ta–Cl": 8}, "its_ligands": "It had 1 of its 3 ligands, and took 2 from other atoms.", "atoms_tried": 2, "largest_move_of_the_rest_Å": 0.21}], "from_the_starting_surface": [{"leaves_as": "Ta(g)", "its_unpaired_electrons_in_r²SCAN+rVV10": 3, "energy_eV": {"r²SCAN+rVV10": 9.87, "RPBE": 8.85, "rev-vdW-DF2": 9.7}, "methods_on_the_sign": "they agree", "bonds_cut": {"Ta–Ta": 6}, "atoms_tried": 2, "largest_move_of_the_rest_Å": 0.15}]}, "the_modified_layer": {"about": "All in r²SCAN+rVV10, as means over each group. For the surface's own atoms, two numbers are the values before and after the modification. Bonds are judged by distance. A back bond joins two of the starting surface's atoms, other than H and terminal groups, and counts as broken once it's 25% longer or another atom has gone into it. ICOHP (more negative for a stronger covalent bond, and not a bond energy) and the bond order ICOBI come from our DFT code's own, still provisional projection, and compare only between bonds of the same elements. Bader's charges are left out where their basins are in doubt. Löwdin's depend on the projection, and show only trends.", "added_atoms": [{"atoms": "3 Cl, bonded to 3 Ta", "height_over_those_Å": 1.8, "Bader_charge_e": -0.73, "Löwdin_charge_e": -0.17, "Cl–Ta": {"length_Å": 2.603, "range_Å": [2.52, 2.76], "ICOHP_eV": -2.39, "ICOBI": 0.32}}], "lowest_and_highest_added_atom_over_the_starting_top_Å": [1.85, 1.85], "mean_distance_to_the_nearest_like_added_atom_Å": {"Cl": 5.7}, "the_surface's_atoms": [{"atoms": "9 Ta, bonded to 1 Cl of the added atoms", "rise_Å": 0.05, "Bader_charge_e": [-0.12, 0.09], "change_of_Löwdin_charge_e": 0.06, "back_bonds_an_atom": {"before": 6.0, "kept": 6.0}, "kept_back_bonds": {"to": "Ta", "length_Å": [2.825, 2.84], "ICOHP_eV": [-2.38, -2.28], "ICOBI": [0.576, 0.547]}}], "broken_back_bonds_in_the_cell": 0}, "levels_eV": {"work_function_before_and_after": {"r²SCAN+rVV10": [4.94, 4.44], "RPBE": [4.63, 4.19], "rev-vdW-DF2": [4.93, 4.51]}, "its_change": {"r²SCAN+rVV10": -0.5, "RPBE": -0.44, "rev-vdW-DF2": -0.42}}, "other_structures": {"others_that_r²SCAN+rVV10_relaxed_to_within_0.01_to_0.2_eV_a_cell": 0, "some_with_other_sites_or_bonds (which needn't be the next lowest)": [{"r²SCAN+rVV10_energy_above_this_one_eV_a_cell": 0.34, "added_atoms": "2 Cl bonded to 3 Ta; 1 Cl bonded to 4 Ta. Broken bonds of the surface's own: 0."}]}, "structure": {"about": "Relaxed in r²SCAN+rVV10, in Cartesian Å, and without its 36 deepest atoms.", "cell": [[10.924, 0.0, 0.0], [-3.972, 8.427, 0.0], [0.0, 0.0, 29.0]], "added": ["Cl 3.35 4.49 13.05", "Cl -1.62 7.30 13.05", "Cl 8.31 1.68 13.05"], "others": ["Ta -0.89 2.16 11.26", "Ta 0.10 7.78 11.26", "Ta 5.07 4.97 11.26", "Ta 7.84 6.27 11.26", "Ta 1.88 3.47 11.26", "Ta 6.85 0.66 11.26", "Ta 1.47 0.73 11.21", "Ta 2.47 6.35 11.21", "Ta 7.43 3.54 11.21", "Ta 5.47 7.72 11.16", "Ta -0.49 4.91 11.16", "Ta 4.48 2.10 11.16", "Ta 8.44 1.41 9.02", "Ta -1.49 7.03 9.02", "Ta 3.47 4.22 9.02", "Ta 3.97 7.02 8.97", "Ta 8.94 4.22 8.97", "Ta 2.98 1.41 8.97", "Ta 0.99 5.62 8.97", "Ta 5.96 2.81 8.97", "Ta 0.00 0.00 8.97", "Ta 0.50 2.81 8.93", "Ta 6.45 5.62 8.93", "Ta 5.46 0.00 8.93"]}, "run_times": ["r²SCAN+rVV10 relaxation of the starting surface in our DFT code, with other functionals' single points (60 atoms): 2,063 s on 32 vCPUs (Intel Xeon).", "r²SCAN+rVV10 relaxations of a gas in our DFT code, with other functionals' single points, 6 runs (1 to 4 atoms): 29 to 1,002 s each on 8 vCPUs (AMD EPYC, AMD EPYC 9755).", "relaxations with the treatment undone, on the learned potential PET-MAD-S (1.6): 13 s on 32 vCPUs (AMD EPYC 9755).", "r²SCAN+rVV10 relaxations of the surfaces that products leave behind, in our DFT code, with other functionals' single points, 2 runs (59 atoms): 3,716 to 13,964 s each on 32 vCPUs (Intel Xeon).", "basin hopping on the learned potentials PET-MAD-XS and PET-MAD-S (1.6), 2 runs (63 atoms): 460 to 516 s each on 16 vCPUs (AMD EPYC, Intel Xeon).", "r²SCAN+rVV10 relaxations of a coverage's candidates in our DFT code, with other functionals' single points (63 atoms): 7,931 s on 32 vCPUs (Intel Xeon)."]}